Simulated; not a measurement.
{"formula": "BaAg2SnSe4", "space_group": "I222", "property": "quasiparticle band gap", "method": {"name": "G₀W₀ from r²SCAN with the DFT code's correction for the incomplete basis, without phonons or spin–orbit coupling, but for the values that name the coupling", "program": "The DFT code, with the basis correction from", "known_error": "In our tests on 29 compounds of Ag, G₀W₀ from r²SCAN with the basis correction and the self-energy's diagonal alone missed 16 measured band gaps by 0.2 eV on average (by 7% in the median) and by 0.4 at worst, and was too wide in 4 and too narrow in 12. It lay from 0.27 eV below to 0.70 eV above the 13 measured optical gaps, which excitons can lower, and differed from them by 9% in the median. Spin–orbit coupling was included in those tests."}, "notes": ["For the gap with spin–orbit coupling, each band edge is moved as the coupling moves it in r²SCAN.", "Coordinates of k are in the reciprocal axes of the conventional cell."], "values": {"band_gap_eV": 1.16, "gap_type": "indirect", "valence_top_at": "zone-boundary point k = (0, 0, 1)", "conduction_bottom_at": "Γ", "least_direct_gap_eV": 1.5, "least_direct_gap_at": "zone-boundary point k = (0, 0, 1)", "numerical_error_eV": 0.25, "quasiparticle_weight_at_valence_top": 0.77, "quasiparticle_weight_at_conduction_bottom": 0.79, "gap_between_the_same_states_in_r²SCAN_eV": 0.42, "gap_between_the_same_states_with_bare_exchange_eV": 6.0, "band_gap_with_spin_orbit_eV": 1.16, "least_direct_gap_with_spin_orbit_eV": 1.51}, "measured": ["Measured: band gap 1.42 eV (orthorhombic)."], "structure": {"cell": {"a": 7.14, "b": 7.463, "c": 8.339}, "sites": [["Ag", "4i", 0, 0, 0.3208], ["Ba", "2b", 0.5, 0, 0], ["Sn", "2d", 0, 0.5, 0], ["Se", "8k", 0.205, 0.3019, 0.1738]], "relaxed_in": "r²SCAN+rVV10", "starting_structure": "a measured one from the Crystallography Open Database"}, "ground_state": {"method": "r²SCAN+rVV10", "program": "dft", "energy_above_hull_meV_per_atom": 0, "band_gap_eV": 0.38, "band_gap_with_spin_orbit_eV": 0.38, "magnetic_order": "none"}, "notes_on_the_results": {"notes": ["G₀W₀ starts from r²SCAN without rVV10, whose gap on this structure is 0.42 eV.", "On 64 k-points, with the screening and the empty bands cut off at 100 eV, G₀W₀'s gap is an unconverged 0.89 eV between the final edge states. Extrapolating the mesh, from 32 and 64 points, changes that by 0.00 eV. The DFT code's own correction for the incomplete basis, taken from two further runs on that finer mesh, one without it and one with it and with the program's own choice of bands and screening cutoff, changes it by +0.28 eV. The numerical error is about ±0.25 eV, mostly from the basis. The basis's share of that error isn't measured for this crystal, but is taken as 40% of the correction, and at least 0.25 eV.", "The compact d levels of Ag converge very slowly with the basis in GW, so where they form a band edge, the gap rests on the DFT code's correction for that basis, and may be off by a few tenths of an eV.", "Spin–orbit coupling changes r²SCAN's gap by under 0.02 eV.", "As is usual, this G₀W₀ takes only the self-energy's diagonal, and linearises the quasiparticle equation. The weights Z are from the runs without the basis correction.", "The DFT code gives the quasiparticle levels and their correction for the basis, and our own scripts extrapolate them in k-points and interpolate them onto a denser mesh of k-points."]}, "run_times": {"this_property": ["G₀W₀@r²SCAN quasiparticle energies with their ground state, 2 runs (8 atoms, 568 bands, 100 eV screening cutoff): 19 s (4×4×4 k-mesh) and 26 s (32 k-points) on 16 vCPUs.", "G₀W₀@r²SCAN quasiparticle energies without the basis correction, with their ground state (8 atoms, 4×4×4 k-mesh, 568 bands, 100 eV screening cutoff): 5.1 min on 4 vCPUs (Intel Xeon).", "G₀W₀@r²SCAN quasiparticle energies with the basis correction, with their ground state (8 atoms, 4×4×4 k-mesh, 354 bands, 100 eV screening cutoff): 4.8 min on 4 vCPUs (Intel Xeon).", "r²SCAN single point, 2 runs (8 atoms): 7 s (45 k-points) and 13 s (192 k-points) on 4 vCPUs (AMD EPYC).", "r²SCAN single point with band energies, 2 runs (8 atoms, 108 k-points): 13 s (bands at 8 k-points) and 33 s (bands at 95 k-points) on 4 vCPUs (AMD EPYC).", "r²SCAN+SOC single point with band energies (8 atoms, 4×4×4 k-mesh, with a search for the band edges over many further k-points): 12 s on 16 vCPUs (Intel Xeon).", "Together these used 59 vCPU-minutes."]}}